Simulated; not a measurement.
{"formula": "C24H12B2N4S4", "space_group": "P-1", "property": "effective masses", "method": {"name": "r²SCAN+rVV10 without spin–orbit coupling or phonons, as the bare bands' conductivity masses, averaged over each edge's carriers at 300 K", "program": "The DFT code and BoltzTraP2 26.3.1", "known_error": "We have no test on crystals of molecules or on bands as narrow as its electrons', whose masses depend strongly on the functional, and whose real carriers often hop as small polarons."}, "notes": ["A carrier's mass is the harmonic mean over directions.", "The distance to the next band is the least at one k-point, among the states within 0.1 eV of the edge.", "Values are capped at 50 mₑ. A heavier mass is only rough, and the interpolation's noise can make it far too light.", "Coordinates of k are in the reciprocal axes of the conventional cell."], "caution": "Some of these results are doubtful; see the notes after them.", "structure": {"cell": {"a": 7.754, "b": 7.713, "c": 9.538, "alpha": 74.34, "beta": 87.52, "gamma": 84.18}, "sites": [["C", "2i", 0.028, 0.1257, 0.1548], ["C", "2i", 0.0671, 0.9402, 0.2021], ["C", "2i", 0.0634, 0.1759, 0.7837], ["C", "2i", 0.1025, 0.3288, 0.4215], ["C", "2i", 0.1425, 0.8042, 0.8799], ["C", "2i", 0.2336, 0.1081, 0.8169], ["C", "2i", 0.2731, 0.9212, 0.8665], ["C", "2i", 0.2854, 0.3231, 0.4156], ["C", "2i", 0.3189, 0.9924, 0.511], ["C", "2i", 0.3567, 0.4905, 0.3617], ["C", "2i", 0.3917, 0.1621, 0.4578], ["C", "2i", 0.4232, 0.8365, 0.5516], ["H", "2i", 0.0323, 0.321, 0.7472], ["H", "2i", 0.1289, 0.2164, 0.1425], ["H", "2i", 0.1999, 0.8853, 0.227], ["H", "2i", 0.1794, 0.9895, 0.5196], ["H", "2i", 0.3353, 0.1979, 0.8051], ["H", "2i", 0.3661, 0.7096, 0.5921], ["B", "2i", 0.4297, 0.5895, 0.9673], ["N", "2i", 0.0475, 0.6644, 0.5749], ["N", "2i", 0.419, 0.6253, 0.3167], ["S", "2i", 0.2054, 0.5727, 0.9424], ["S", "2i", 0.4819, 0.8202, 0.9149]], "relaxed_in": "r²SCAN+rVV10", "starting_structure": "a measured one from the Crystallography Open Database"}, "values": {"electron_mass_mₑ": 3.7, "electron_masses_by_direction_mₑ": {"at 10° from b": 1.6, "at 13° from a": 10, "at 13° from c": 15}, "electron_density_of_states_mass_mₑ": 4.0, "effective_density_of_conduction_states_at_300_K_per_cm3": 2e+20, "conduction_bottom_at": "zone-boundary point k = (0.5, 0, 0)", "distance_to_the_next_conduction_band_eV": 2.24, "hole_mass_mₑ": 2.4, "hole_masses_by_direction_mₑ": {"along [1−10]": 0.83, "at 12° from [110]": 24, "at 10° from c": "over 50"}, "hole_density_of_states_mass_mₑ": 5.5, "effective_density_of_valence_states_at_300_K_per_cm3": 3.2e+20, "valence_top_at": "Γ", "distance_to_the_next_valence_band_eV": 0.12}, "ground_state": {"method": "r²SCAN+rVV10", "program": "dft", "energy_above_hull_meV_per_atom": 362, "magnetic_order": "none"}, "notes_on_the_results": {"notes": ["Holes, whose edge lies at Γ: 0.83 mₑ along [1−10], 24.5 at 12° from [110] and 77 at 10° from c, with a harmonic mean of 2.40. Their density-of-states mass, with all bands and valleys, is 5.47 mₑ. At the edge's own wavevector, the next band lies 0.22 eV lower. Among the states within 0.1 eV of the edge, that vertical distance falls to about 0.12 eV.", "The gap of these bands, 0.56 eV, is well under HSE06's with spin–orbit coupling, 1.08, so their edges may be other states than the real ones, or have other shapes.", "The remaining notes are on the crystal's structure and ground state.", "Its volume ends 5% smaller than in the measured structure from which it began. The calculation leaves out thermal and zero-point expansion.", "In our tests on crystals of molecules, so narrow a gap in r²SCAN+rVV10 was typically 25 to 40% narrower than HSE06's, which may itself be too narrow."]}, "run_times": {"this_property": ["r²SCAN+rVV10 single point with band energies, 5 runs (46 atoms, 48 k-points): from 28 s (bands at 265 k-points) to 57 s (bands at 301 k-points) on 16 vCPUs, summing to 3.4 min.", "BoltzTraP2, band interpolation and Boltzmann transport (46 atoms, 3 bands, 576 irreducible k-points): 6 s on 4 vCPUs (AMD EPYC).", "Together these used 54 vCPU-minutes."]}}